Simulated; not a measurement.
{"formula": "Na4SeS", "space_group": "I4_1/amd", "property": "Bader charges", "method": {"name": "r²SCAN+rVV10, with Bader's analysis of the density", "program": "our DFT code", "known_error": "In our tests on over 100 crystals, our DFT code's and VASP's mean charges of an element differed by 0.01 e in the median, and by about 0.3 e at most, in perchlorates, where our DFT code's match a calculation with all the electrons."}, "notes": ["A Bader charge is not an oxidation state: in a salt it's usually smaller, and in an alloy it also counts how the atoms share the space.", "Our own script averages the atoms' charges, and gives any maximum of the density on a bond between two like atoms of a non-metal or metalloid to those atoms.", "The remaining notes are on the crystal's structure and ground state.", "The gap in r²SCAN+rVV10 is typically 20 to 30% too narrow, by our tests."], "structure": {"origin_choice": 2, "cell": {"a": 6.621, "c": 13.215}, "sites": [["Na", "16f", 0.2584, 0, 0], ["Se", "4a", 0, 0.75, 0.125], ["S", "4b", 0, 0.25, 0.375]], "relaxed_in": "r²SCAN+rVV10", "starting_structure": "a calculated one from the Alexandria database"}, "values": {"mean_charges_e": {"Na": 0.83, "Se": -1.64, "S": -1.66}, "mean_basin_volumes_Å3": {"Na": 10.3, "Se": 54.2, "S": 49.0}}, "ground_state": {"method": "r²SCAN+rVV10", "program": "our DFT code", "energy_above_hull_meV_per_atom": 3, "magnetic_order": "none"}, "run_times": {"this_property": ["Our DFT code, r²SCAN+rVV10 single point with Bader charges (12 atoms, 147 k-points): 27 s on 4 vCPUs (Intel Xeon)."]}}